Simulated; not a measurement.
{"formula": "BaIrSnGe", "space_group": "P4/nmm", "property": "electric field gradients and quadrupole couplings", "method": {"name": "r²SCAN", "program": "dft", "known_error": "These runs use's own PAW data, which differ from the ground state's."}, "notes": ["The gradients are for atoms at rest. Vzz is the tensor's principal value of largest size. A coupling is the size of eQVzz/h, for the isotope's tabulated quadrupole moment Q (Stone, IAEA, INDC(NDS)-0833, 2021).", "Spin–orbit coupling is left out, which can move the gradients at and beside Ir and Sn. In our tests it moved some heavy elements' by next to nothing, and Bi's in Bi₂Se₃ by over half."], "caution": "Some of these results are doubtful; see the notes after them.", "values": {"sites": {"Ba": {"Vzz_1e21_V_per_m2": -12.1, "asymmetry": 0.0, "isotope": "137Ba", "quadrupole_coupling_size_MHz": 68.8, "highest_NQR_line_MHz": 34.4}, "Ir": {"Vzz_1e21_V_per_m2": 13.5, "asymmetry": 0.0, "Vzz_axis": "along c", "isotope": "191Ir", "quadrupole_coupling_size_MHz": 267, "highest_NQR_line_MHz": 133}, "Sn": {"Vzz_1e21_V_per_m2": -12.2, "asymmetry": 0.0}, "Ge": {"Vzz_1e21_V_per_m2": -2.6, "asymmetry": 0.0, "isotope": "73Ge", "quadrupole_coupling_size_MHz": 12.3, "highest_NQR_line_MHz": 2.05}}}, "structure": {"origin_choice": 2, "cell": {"a": 4.217, "c": 12.179}, "sites": [["Ba", "2c", 0.25, 0.25, 0.2422], ["Ir", "2a", 0.75, 0.25, 0], ["Sn", "2b", 0.75, 0.25, 0.5], ["Ge", "2c", 0.25, 0.25, 0.8952]], "relaxed_in": "r²SCAN", "starting_structure": "a calculated one from the Alexandria database"}, "ground_state": {"method": "r²SCAN", "program": "dft", "energy_above_hull_meV_per_atom": 96, "magnetic_order": "none"}, "notes_on_the_results": {"notes": ["By Löwdin's projections in the DFT code, Ir's d orbitals hold 8.09 electrons, and dxy + dx²−y² − (dxz + dyz)/2 − dz² is −0.25, with z along the axis of Vzz. These counts move charge from anions to cations, so they compare only between sites with like neighbours, and to about 0.03 electron. A positive imbalance makes Vzz more positive, but uneven p orbitals, which aren't counted, often outweigh it.", "The gradient at Ir is less sure than the known error says.", "At Ba, Sn and Ge, a coarser mesh of k-points may change the gradient by up to a quarter, or by 0.04 × 10²¹ V/m² where it is small."]}, "run_times": {"this_property": ["r²SCAN single point with electric field gradients (8 atoms, 1,960 k-points): 86 s on 4 vCPUs (Intel Xeon).", "r²SCAN single point with electric field gradients on a coarser k-mesh as a check (8 atoms, 864 k-points): 14 s on 4 vCPUs (Intel Xeon).", "r²SCAN single point (8 atoms, 392 k-points): 23 s on 4 vCPUs (Intel Xeon).", "Together these used 8.2 vCPU-minutes."]}}